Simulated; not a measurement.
{"formula": "MgO", "space_group": "Fm-3m", "property": "sound speeds, the Debye temperature, and rough estimates of the thermal conductivity", "method": {"name": "Christoffel's equation for sound, starting from the crystal as relaxed in rev-vdW-DF2", "program": "VASP 6.6.1", "run_in": "rev-vdW-DF2", "by_quantity": ["Debye temperature, longitudinal speed of sound, transverse speed of sound: rev-vdW-DF2, from the elastic constants"], "in_general": "The elastic constants, from strained cells in the ground state's own method, give the speeds and the Debye temperature. Cahill's model gives the conductivity of a glass, and Slack's formula a rough one for the crystal, with no scattering calculated and the anharmonicity guessed from Poisson's ratio. In our test on 51 measured crystals, with r²SCAN's elastic constants, Slack's was typically off by a factor of 2.6, either way. The ground state's own program gives the stresses. Our own scripts fit the elastic constants to them, and apply the published formulas."}, "structure": {"cell": {"a": 4.231}, "sites": [["Mg", "4a", 0, 0, 0], ["O", "4b", 0.5, 0.5, 0.5]], "relaxed_in": "rev-vdW-DF2", "starting_structure": "a measured one from the Crystallography Open Database"}, "values": {"longitudinal_sound_speed_of_a_polycrystal_in_km/s": 9.53, "shear_sound_speed_of_a_polycrystal_in_km/s": 5.95, "Debye_mean_of_the_sound_speeds_in_km/s": 6.53, "highest_sound_speed_in_any_direction_in_km/s": 9.94, "lowest_sound_speed_in_any_direction_in_km/s": 5.29, "acoustic_impedance_of_a_polycrystal_in_MRayl": 33.7, "Debye_temperature_from_the_elastic_constants_in_K": 919, "least_lattice_thermal_conductivity_at_300_K_by_Cahill's_model_in_W/(m_K)": 1.71, "lattice_thermal_conductivity_at_300_K_by_Slack's_formula_in_W/(m_K)": 155.4}, "notes_on_the_results": {"notes": ["Sound, from the elastic constants by VASP's rev-vdW-DF2: in a polycrystal 9.53 km/s lengthwise and 5.95 in shear, from a bulk modulus of 155 GPa, a shear modulus of 125 GPa and a density of 3.53 g/cm³. Its acoustic impedance is 33.7 MRayl.", "The three waves' speeds in km/s are 9.00, 6.43 and 6.43 along a. Over all directions they range from 5.29 to 9.94.", "Debye temperature: 919 K, from a mean speed of 6.53 km/s, which is over the single crystal's directions and weights the slowest waves most.", "Cahill's model gives 1.71 W/(m K) at 300 K for the conductivity that its lattice would have as a glass, which is roughly the least that it could have.", "Slack's formula gives 160 W/(m K) at 300 K, for 2 atoms in the primitive cell and a Grüneisen parameter of 1.22, which is only guessed from Poisson's ratio, 0.18. No scattering of phonons was calculated."]}, "run_times": {"this_calculation": ["The learned potential PET-OMat, finite-difference Hessian to precondition DFT's relaxation, 2 runs (2 atoms): 1 s each on 4 vCPUs (AMD EPYC).", "VASP, rev-vdW-DF2 relaxation in a fixed cell for the elastic constants, 2 runs (2 atoms, 10×10×10 k-mesh, 1 step): 13 to 19 s each on 16 vCPUs (AMD EPYC).", "Together these used 8.7 vCPU-minutes."]}}